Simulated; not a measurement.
{"formula": "Ho2Sn2O7", "space_group": "Fd-3m", "property": "electric field gradients and quadrupole couplings", "method": {"name": "r²SCAN", "program": "our DFT code", "known_error": "In our tests on 74 crystals, 83 quadrupole couplings of various elements lay typically 10% from the measured ones, and within 25% four times in five, though small ones can be far off."}, "notes": ["The gradients are for atoms at rest. Vzz is the tensor's principal value of largest size. A coupling is the size of eQVzz/h, for the isotope's tabulated quadrupole moment Q (Stone, IAEA, INDC(NDS)-0833, 2021). A site's number counts its element's sites in the structure's order.", "Spin–orbit coupling is left out, which can move the gradients at and beside Sn. In our tests it moved some heavy elements' by next to nothing, and Bi's in Bi₂Se₃ by over half.", "Any hyperfine field from the 4f moments of Ho is left out.", "The remaining notes are on the crystal's structure and ground state.", "Ho is calculated as trivalent, with its 4f electrons held in the core, so their moment and levels are left out. Its PAW file is pslibrary's, regenerated with an added f projector that was set by agreement with VASP.", "The gap in r²SCAN is usually too narrow, but the 4f levels that are left out, above all Pr's and Tb's, can really lie inside a wide gap, and make the real one narrower still.", "The ground state's values with spin–orbit coupling are our DFT code's without it, plus the changes that VASP finds in r²SCAN, since our DFT code can't add it with our PAW files that hold 4f electrons in the core."], "structure": {"origin_choice": 2, "cell": {"a": 10.355}, "sites": [["Ho", "16c", 0, 0, 0], ["Sn", "16d", 0.5, 0.5, 0.5], ["O", "8a", 0.125, 0.125, 0.125], ["O", "48f", 0.4112, 0.125, 0.125]], "relaxed_in": "r²SCAN", "starting_structure": "a calculated one from the Materials Project"}, "values": {"sites": {"Ho": {"Vzz_1e21_V_per_m2": null}, "Sn": {"Vzz_1e21_V_per_m2": 10.2, "asymmetry": 0.0}, "O1": {"Vzz_1e21_V_per_m2": 0.0}, "O2": {"Vzz_1e21_V_per_m2": -5.28, "asymmetry": 0.19, "Vzz_axis": "along ⟨110⟩", "isotope": "17O", "quadrupole_coupling_size_MHz": 3.27, "highest_NQR_line_MHz": 0.974}}}, "ground_state": {"method": "r²SCAN", "program": "our DFT code", "energy_above_hull_meV_per_atom": 0, "magnetic_order_without_4f_moments": "none"}, "notes_on_the_results": {"notes": ["In 10²¹ V/m², Vzz comes out as −19.8 (asymmetry 0.00) at Ho. That isn't given as a value, since the 4f electrons are frozen as a round shell, which leaves out their own gradient.", "By Löwdin's projections, O2's p orbital along the axis of Vzz holds 1.78 electrons, and the two across it 1.65 each on average. These counts move charge from anions to cations, so they compare only between sites with like neighbours, and to about 0.03 electron. In our tests an imbalance of under 0.2 electron followed the gradient poorly."]}, "run_times": {"this_property": ["Our DFT code, r²SCAN single point with electric field gradients (22 atoms, 5×5×5 k-mesh): 10 s on 4 vCPUs (AMD EPYC).", "Our DFT code, r²SCAN single point (22 atoms, 5×5×5 k-mesh): 11 s on 4 vCPUs (AMD EPYC).", "Together these used 84 vCPU-seconds."]}}